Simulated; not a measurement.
{"formula": "BaY3(BO3)4", "space_group": "R32", "property": "phonon spectrum", "method": {"name": "harmonic phonons by finite displacements in r²SCAN", "program": "The DFT code for the forces and phonopy 4.13 for the interpolation, with our own scripts for the force constants and sums", "known_error": "In our tests on crystals that r²SCAN makes magnetic metals, the highest optical frequency at Γ, without any longitudinal shift, was typically 4% from the measured one and at worst 19% (12 crystals), but it gave a stable ferromagnet (hcp Co) a large imaginary mode in two programs."}, "notes": ["The force constants are from frozen waves at 4 distinct wavevectors, on a superlattice that is at least 13 Å across. The softest waves were calculated again with more k-points.", "The electrons are smeared by 0.15 eV, which weakens any anomaly that comes from the Fermi surface.", "The sums over the modes are given whether or not the crystal survives to each temperature, and leave out anharmonicity, thermal expansion, the electrons' part and the spins' part.", "The k-points can move a metal's low modes far: in our tests a denser mesh raised one by half in one metal, and made a large imaginary one real in another.", "The spectrum is that of this magnetic state, and weak moments that the real metal lacks could hide an instability.", "An instability that the Fermi surface causes between the calculated wavevectors could be missed, as could a weak one to a uniform strain.", "The Debye temperature is that of a Debye spectrum with the same mean frequency, and can lie far from the usual one, which rests on the sound waves.", "The dispersion's lines are in the reciprocal axes of the conventional cell, and run from Γ up to the wave that doubles the primitive cell. A point with * is interpolated, which is least sure for the lowest branches, and can make a real mode imaginary.", "Wavevectors q are in the reciprocal axes of the conventional cell. After ≡ comes the shortest equivalent one.", "The remaining notes are on the crystal's structure and ground state.", "Without a U, r²SCAN can turn an insulating oxide or halide with moments into a metal.", "r²SCAN can give a metal moments that are too large, or that the real one lacks, and can choose the wrong order."], "caution": "Some of these results are doubtful; see the notes after them.", "values": {"has_imaginary_modes": null, "highest_frequency_cm-1": 1290, "optical_frequencies_at_gamma_cm-1": [10, 56, 56, 96, 96, 109, 118, 118, 119, 141, 165, 170, 170, 174, 174, 180, 196, 196, 214, 234, 242, 242, 285, 285, 285, 316, 316, 317, 319, 319, 352, 352, 360, 503, 503, 535, 563, 568, 568, 596, 596, 709, 726, 726, 736, 891, 901, 901, 972, 1200, 1200, 1215, 1215, 1216, 1260, 1263, 1263], "frequencies_at_zone_boundary_cm-1": {"q = (1/2, 0, 1/2)": [36, 52, 67, 68, 74, 90, 97, 104, 118, 121, 121, 138, 142, 160, 162, 165, 173, 179, 190, 194, 198, 204, 225, 241, 248, 264, 281, 298, 308, 316, 324, 326, 332, 334, 364, 380, 505, 509, 530, 564, 567, 567, 583, 593, 714, 716, 731, 736, 877, 888, 923, 933, 1198, 1199, 1211, 1225, 1233, 1261, 1262, 1273], "q = (0, 1/2, 1) ≡ (1/2, 1/2, 0)": [43, 55, 79, 89, 92, 99, 103, 109, 120, 128, 137, 139, 145, 147, 152, 165, 183, 183, 188, 195, 200, 216, 225, 230, 252, 266, 266, 298, 314, 320, 324, 330, 333, 351, 370, 396, 506, 513, 524, 562, 565, 568, 577, 580, 711, 725, 728, 735, 876, 893, 901, 904, 1198, 1199, 1217, 1226, 1248, 1257, 1270, 1284], "q = (0, 0, 3/2) ≡ (0, 1, 1/2)": [76, 83, 83, 96, 96, 97, 97, 101, 125, 125, 127, 142, 151, 151, 163, 174, 174, 191, 191, 191, 192, 222, 222, 245, 248, 248, 270, 312, 313, 313, 325, 328, 328, 391, 391, 402, 514, 514, 520, 558, 558, 565, 571, 571, 716, 716, 732, 743, 868, 873, 873, 902, 1199, 1199, 1210, 1246, 1246, 1280, 1280, 1281]}, "dispersion_cm-1": {"(ζ, 0, 0)": {"ζ = 0": [0, 0, 0, 10, 56, 56, 96, 96, 109, 118, 118, 119, 141, 165, 170, 170, 174, 174, 180, 196, 196, 214, 234, 242, 242, 285, 285, 285, 316, 316, 317, 319, 319, 352, 352, 360, 503, 503, 535, 563, 568, 568, 596, 596, 709, 726, 726, 736, 891, 901, 901, 972, 1200, 1200, 1215, 1215, 1216, 1260, 1263, 1263], "ζ = 3/4*": [49, 62, 75, 86, 88, 104, 106, 109, 120, 122, 131, 134, 146, 150, 157, 169, 178, 185, 189, 193, 200, 219, 222, 236, 250, 264, 271, 298, 309, 316, 323, 330, 333, 346, 375, 398, 508, 513, 524, 561, 564, 567, 577, 583, 711, 726, 728, 735, 875, 882, 898, 921, 1197, 1199, 1212, 1231, 1244, 1257, 1272, 1285], "ζ = 3/2": [43, 55, 79, 89, 92, 99, 103, 109, 120, 128, 137, 139, 145, 147, 152, 165, 183, 183, 188, 195, 200, 216, 225, 230, 252, 266, 266, 298, 314, 320, 324, 330, 333, 351, 370, 396, 506, 513, 524, 562, 565, 568, 577, 580, 711, 725, 728, 735, 876, 893, 901, 904, 1198, 1199, 1217, 1226, 1248, 1257, 1270, 1284]}, "(ζ, ζ, 0)": {"ζ = 0": [0, 0, 0, 10, 56, 56, 96, 96, 109, 118, 118, 119, 141, 165, 170, 170, 174, 174, 180, 196, 196, 214, 234, 242, 242, 285, 285, 285, 316, 316, 317, 319, 319, 352, 352, 360, 503, 503, 535, 563, 568, 568, 596, 596, 709, 726, 726, 736, 891, 901, 901, 972, 1200, 1200, 1215, 1215, 1216, 1260, 1263, 1263], "ζ = 1/3*": [35, 53, 69, 78, 86, 98, 103, 109, 123, 125, 132, 139, 143, 149, 157, 163, 179, 186, 190, 194, 195, 211, 228, 233, 247, 272, 272, 295, 313, 319, 322, 328, 333, 345, 362, 386, 507, 511, 526, 564, 565, 568, 584, 584, 710, 725, 728, 735, 875, 898, 904, 919, 1198, 1199, 1216, 1223, 1244, 1257, 1269, 1278], "ζ = 1/2": [43, 55, 79, 89, 92, 99, 103, 109, 120, 128, 137, 139, 145, 147, 152, 165, 183, 183, 188, 195, 200, 216, 225, 230, 252, 266, 266, 298, 314, 320, 324, 330, 333, 351, 370, 396, 506, 513, 524, 562, 565, 568, 577, 580, 711, 725, 728, 735, 876, 893, 901, 904, 1198, 1199, 1217, 1226, 1248, 1257, 1270, 1284]}, "(0, 0, ζ)": {"ζ = 0": [0, 0, 0, 10, 56, 56, 96, 96, 109, 118, 118, 119, 141, 165, 170, 170, 174, 174, 180, 196, 196, 214, 234, 242, 242, 285, 285, 285, 316, 316, 317, 319, 319, 352, 352, 360, 503, 503, 535, 563, 568, 568, 596, 596, 709, 726, 726, 736, 891, 901, 901, 972, 1200, 1200, 1215, 1215, 1216, 1260, 1263, 1263], "ζ = 3/4*": [55, 60, 76, 78, 78, 102, 104, 112, 114, 116, 120, 130, 138, 139, 167, 174, 180, 185, 186, 192, 199, 211, 227, 241, 251, 263, 278, 300, 303, 314, 322, 324, 328, 338, 371, 398, 505, 513, 527, 563, 563, 566, 582, 588, 713, 720, 730, 734, 882, 888, 893, 944, 1196, 1198, 1212, 1220, 1239, 1258, 1268, 1282], "ζ = 3/2": [76, 83, 83, 96, 96, 97, 97, 101, 125, 125, 127, 142, 151, 151, 163, 174, 174, 191, 191, 191, 192, 222, 222, 245, 248, 248, 270, 312, 313, 313, 325, 328, 328, 391, 391, 402, 514, 514, 520, 558, 558, 565, 571, 571, 716, 716, 732, 743, 868, 873, 873, 902, 1199, 1199, 1210, 1246, 1246, 1280, 1280, 1281]}}, "density_of_states": {"bin_width_cm-1": 100, "percent_of_modes": [10, 25, 12, 14, 0, 13, 0, 7, 4, 3, 0, 3, 10]}, "mean_frequency_cm-1": 466, "mean_frequency_by_element_cm-1": {"Ba": 91, "Y": 160, "B": 854, "O": 444}, "debye_temperature_of_the_mean_frequency_K": 894, "widest_gap_cm-1": 224, "branch_groups": [{"branches": 36, "range_cm-1": [0, 405], "kinetic_energy_percent": {"O": 61, "Y": 25}}, {"branches": 3, "range_cm-1": [502, 535], "kinetic_energy_percent": {"O": 86, "B": 13}}, {"branches": 5, "range_cm-1": [557, 596], "kinetic_energy_percent": {"O": 87, "B": 12}}, {"branches": 4, "range_cm-1": [709, 743], "kinetic_energy_percent": {"B": 77, "O": 23}}, {"branches": 4, "range_cm-1": [868, 972], "kinetic_energy_percent": {"O": 99}}, {"branches": 2, "range_cm-1": [1196, 1200], "kinetic_energy_percent": {"B": 72, "O": 28}}, {"branches": 3, "range_cm-1": [1210, 1248], "kinetic_energy_percent": {"B": 69, "O": 31}}, {"branches": 3, "range_cm-1": [1257, 1290], "kinetic_energy_percent": {"B": 69, "O": 31}}], "zero_point_energy_meV_per_atom": 86.7, "vibrational_free_energy_meV_per_atom": {"50 K": 86, "100 K": 84, "200 K": 74, "298 K": 57, "600 K": -27, "1000 K": -191}, "vibrational_entropy_J_per_K_mol_atoms": {"50 K": 1.8, "100 K": 5.9, "200 K": 13.5, "298 K": 19.7, "600 K": 33.3, "1000 K": 44.9}, "isochoric_heat_capacity_J_per_K_mol_atoms": {"50 K": 3.6, "100 K": 8.3, "200 K": 13.8, "298 K": 17.0, "600 K": 21.6, "1000 K": 23.5}, "isochoric_specific_heat_at_298_K_J_per_g_K": 0.531, "mean_on_site_force_constant_N_per_m": {"Ba": 89, "Y": 170, "B": 563, "O": 283}, "rms_displacement_along_one_axis_at_298_K_Å": null, "rms_displacement_along_one_axis_at_0_K_Å": null, "rms_displacement_by_axis_at_298_K_Å": null}, "structure": {"cell": {"a": 10.252, "c": 8.785}, "sites": [["Ba", "3a", 0, 0, 0], ["Y", "9d", 0.545, 0, 0], ["B", "3b", 0, 0, 0.5], ["B", "9e", 0.4542, 0, 0.5], ["O", "9e", 0.5891, 0, 0.5], ["O", "9e", 0.8654, 0, 0.5], ["O", "18f", 0.0105, 0.2119, 0.1886]], "relaxed_in": "r²SCAN", "starting_structure": "a calculated one from the Alexandria database"}, "ground_state": {"method": "r²SCAN", "program": "dft", "energy_above_hull_meV_per_atom": 77, "magnetic_order": "ferromagnetic", "kind_of_order_is_decided_in_this_method": false}, "notes_on_the_results": {"notes": ["The mode of 10 cm⁻¹ at Γ is within the calculation's noise of zero, and so might be imaginary.", "The zone's boundary is listed only where a wave doubles the cell. The softest mode there has 53% of its kinetic energy on Ba, 24% on O and 21% on Y.", "A mode at Γ or on the zone's boundary is too soft, beside the calculation's noise, to be sure of its frequency or that it's real, so the displacements are unsettled and may be far off, and the sums at 50 to 200 K are less sure than the rest.", "It's calculated as a metal, without LO–TO splitting, so if the real crystal has a gap, the top of each band of modes may be too low.", "The forces are those of its calculated ferromagnetic order at 0 K.", "The remaining notes are on the crystal's structure and ground state.", "The magnetic order is undecided, since a rougher run with opposed spins, which are slight within the atomic spheres, ended near or below parallel spins and wasn't followed up.", "The ground state's Fermi level lies about 0.3 eV below a gap of about 5.3 eV, with 1 hole between them for every 20 atoms. A functional without exact exchange, or a high symmetry, can spread out a carrier that the real crystal traps."]}, "run_times": {"this_property": ["r²SCAN single point, 167 runs (spin-polarised): from 19 s (20 atoms, 160 k-points) to 5.3 min (40 atoms, 216 k-points) on 16 vCPUs (AMD EPYC), summing to 5.0 h.", "phonopy, phonon spectrum and thermal properties from given force constants (20 atoms): 2 s on 4 vCPUs (AMD EPYC).", "phonopy, phonon density of states from given force constants (20 atoms): 2 s on 4 vCPUs (AMD EPYC).", "phonopy, phonon dispersion from given force constants (20 atoms): 2 s on 4 vCPUs (AMD EPYC).", "Together these used 80 vCPU-hours."]}}